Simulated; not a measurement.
{"formula": "Ba4GeSeBr2", "space_group": "P2/m", "property": "Bader charges", "method": {"name": "r²SCAN+rVV10, with Bader's analysis of the density", "program": "our DFT code", "known_error": "In our tests on over 100 crystals, our DFT code's and VASP's mean charges of an element differed by 0.01 e in the median, and by about 0.3 e at most, in perchlorates, where our DFT code's match a calculation with all the electrons."}, "notes": ["A Bader charge is not an oxidation state: in a salt it's usually smaller, and in an alloy it also counts how the atoms share the space.", "Our own script averages the atoms' charges, and gives any maximum of the density on a bond between two like atoms of a non-metal or metalloid to those atoms.", "Electrons between the atoms, as in an electride, count as an atom's unless the density has a maximum there."], "caution": "The crystal's structure or ground state is in some doubt; see the notes after the results.", "values": {"mean_charges_e": {"Ba": 1.33, "Ge": -2.09, "Se": -1.46, "Br": -0.87}, "mean_basin_volumes_Å3": {"Ba": 30.9, "Ge": 50.2, "Se": 44.2, "Br": 44.0}}, "structure": {"cell": {"a": 8.243, "b": 4.789, "c": 8.23, "beta": 109.69}, "sites": [["Ba", "2m", 0.2501, 0, 0.7774], ["Ba", "2n", 0.236, 0.5, 0.2261], ["Ge", "1a", 0, 0, 0], ["Se", "1e", 0.5, 0.5, 0], ["Br", "1f", 0, 0.5, 0.5], ["Br", "1g", 0.5, 0, 0.5]], "relaxed_in": "r²SCAN+rVV10", "starting_structure": "a calculated one from the Alexandria database"}, "ground_state": {"method": "r²SCAN+rVV10", "program": "our DFT code", "energy_above_hull_meV_per_atom": 11, "magnetic_order": "none"}, "notes_on_the_results": {"notes": ["The remaining notes are on the crystal's structure and ground state.", "The ground state's bands, in r²SCAN+rVV10, touch or overlap only slightly, and that functional can close a real gap."]}, "run_times": {"this_property": ["Our DFT code, r²SCAN+rVV10 single point with Bader charges (8 atoms, 288 k-points): 21 s on 16 vCPUs (Intel Xeon)."]}}